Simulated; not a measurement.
{"formula": "Na5Er4Si4O16F", "space_group": "I-4", "property": "lattice thermal conductivity", "of": {"temperature_K": 600}, "method": {"name": "the phonons' Boltzmann equation with three-phonon, four-phonon and isotope scattering, and wave-like tunnelling between branches, on forces from r²SCAN", "program": "Our DFT code, phono3py 4.13 and FourPhonon 1.3, with our own scripts for the force constants", "known_error": "In our tests near 300 K, some in PBEsol, crystals that were too anharmonic for this method or had imaginary modes came out at 0.3 to 4 times the measured value."}, "notes": ["The crystal is taken as perfectly ordered, and any mixing of its elements on one kind of site, as in a solid solution, would usually lower the conductivity, and greatly if their masses differ widely.", "An element's sites are numbered in the order in which the structure lists them.", "Wavevectors q are in the reciprocal axes of the conventional cell.", "Our tests of these vibrations against measurement had no crystal with a partly filled 4f shell in the core.", "The remaining notes are on the crystal's structure and ground state.", "Er is calculated as trivalent, with its 4f electrons held in the core, so their moment and levels are left out. Its PAW file is pslibrary's, regenerated with an added f projector that was set by agreement with VASP.", "The gap in r²SCAN is usually too narrow, but the 4f levels that are left out, above all Pr's and Tb's, can really lie inside a wide gap, and make the real one narrower still."], "caution": "Some of these results are doubtful; see the notes after them.", "structure": {"cell": {"a": 11.449, "c": 5.369}, "sites": [["Na", "2a", 0, 0, 0], ["Na", "8g", 0.0893, 0.3948, 0.4911], ["Er", "8g", 0.1151, 0.8185, 0.4755], ["Si", "8g", 0.1043, 0.2469, 0.9884], ["O", "8g", 0.0331, 0.2057, 0.7409], ["O", "8g", 0.0489, 0.1852, 0.2339], ["O", "8g", 0.1107, 0.3882, 0.016], ["O", "8g", 0.2038, 0.7623, 0.0709], ["F", "2b", 0, 0, 0.5]], "relaxed_in": "r²SCAN", "starting_structure": "a calculated one from the Materials Project"}, "values": {"conductivity_W_per_m_K": null}, "ground_state": {"method": "r²SCAN", "program": "our DFT code", "energy_above_hull_meV_per_atom": 3, "magnetic_order_without_4f_moments": "none"}, "notes_on_the_results": {"notes": ["The conductivity isn't settled, since at 600 K the calculated widths of its phonons are on average 8.2% of their frequencies, and we trust this perturbation theory only up to 8%. Without four-phonon scattering, whose calculated rates are unsure once they are so high, the mean width would be 4.5%. The fitted force constants give no imaginary phonon.", "The solution itself came to 1.28 W/(m K), as a mean over directions. That and the figures below may be far off, and count as no values. In our tests, crystals that were too anharmonic mostly came out at 0.4 to 0.9 times their measured conductivities, but CuI at 4 times. The force constants were fitted to the forces in 70 randomly displaced supercells, with Born charges found by perturbation theory in our DFT code with r²SCAN.", "By direction, the solution came to 1.21 W/(m K) in the plane of a and b, and 1.42 along c.", "The heat capacity is 3.20 MJ/(m³ K). In displacements as large as classical thermal motion's, the cubic forces are 20% of the harmonic ones. The strongest bonds set that figure, which says little of a loosely held atom. Over all the modes, most of which carry little heat, the phonons' widths are on average 8.2% of their frequencies, and would be 4.5% without four-phonon scattering. Four-phonon collisions make 25% of the scattering of those that carry the heat.", "Half of the heat is carried by phonons below 54 cm⁻¹, and nine tenths below 249, in a spectrum that reaches 1041 and whose widest gap runs from 578 to 864. Half is carried by free paths of over 8.4 nm, in modes that hold 0.41% of the heat capacity. Half is carried by phonons that are faster than 2.9 km/s, and half by those that live longer than 2.7 ps. These medians follow whichever modes still carry the heat, so more scattering can raise them.", "By frequency, in steps of 50 cm⁻¹ from zero, the shares of the heat are 41, 41, 2, 2, 3, 3, 2, 0 and 1%, with 5% above 450. By branch, counted from the lowest at each wavevector, the first 6 carry 25, 32, 21, 1, 1 and 1%, and the other 84 together 18%.", "These are the 8 modes with the largest shares of the heat on this mesh of 162 wavevectors, each with its number of equivalent wavevectors, its frequency, speed and lifetime, and their joint share: branch 3 at q = (1/3, 0, 0), ×4, 56 cm⁻¹, 5.2 km/s, 2.8 ps, 8.1%; branch 2 at q = (1/3, 0, 0), ×4, 31 cm⁻¹, 3.0 km/s, 7.2 ps, 6.5%; branch 3 at q = (1/3, 0, 1/9), ×8, 67 cm⁻¹, 4.8 km/s, 1.7 ps, 6.5%; branch 1 at q = (1/3, 0, 1/9), ×8, 36 cm⁻¹, 2.9 km/s, 4.3 ps, 5.9%; branch 2 at q = (1/3, 0, 1/9), ×8, 41 cm⁻¹, 3.2 km/s, 3.6 ps, 5.7%; branch 1 at q = (1/3, 0, 0), ×4, 29 cm⁻¹, 3.0 km/s, 5.7 ps, 5.3%; branch 3 at q = (0, 0, 1/9), ×2, 44 cm⁻¹, 6.0 km/s, 3.4 ps, 3.7%; branch 2 at q = (1/3, 1/3, 1/9), ×8, 51 cm⁻¹, 2.9 km/s, 2.9 ps, 3.5%. The modes nearest Γ also stand for the longer waves that the mesh misses, so their shares, and those of the lowest frequencies, depend on the mesh. The four-phonon rates are sampled at random, so the lifetime and share of a mode that is scattered mostly that way can be far off.", "It would be 20% higher without four-phonon scattering, the same with one isotope of each element, and the same by relaxation times. Tunnelling between modes gives 54% of it, or 0.68 W/(m K), which is left out of the shares of the heat above. Our own correction for the longest sound waves, which phono3py's mesh samples poorly, gives 10% of the conductivity. In grains of 100 nm, whose walls scatter every phonon, it is 1.22 W/(m K), or 95% as much. That includes 0.68 W/(m K) of tunnelling, which was calculated again with the walls' scattering added to the modes' widths. Of the heat in those grains, tunnelling aside, half is carried below 55 cm⁻¹ and nine tenths below 265, and the lowest three branches carry 76%. With tunnelling, the conductivity within such a grain is 1.15 W/(m K) along a, 1.15 along b and 1.35 along c. Tunnelling isn't calculated again for the mean values without four-phonon scattering and with one isotope of each element, but is held at 0.68 W/(m K).", "By the fitted force constants, the lowest optical mode at Γ is 88 cm⁻¹, with 62% of its kinetic energy on Na (42% on Na2 and 20% on Na1) and 26% on Er; and the lowest mode of the waves that double the cell, at q = (1/2, 1/2, 0), is 51 cm⁻¹, moving the atoms mostly along c, with 67% of its kinetic energy on Er and 19% on O. A mode can be low because its atoms are heavy, so these shares needn't show which atom is held most loosely.", "At 600 K its phonons are strongly damped. Heat then also shifts their frequencies, which is left out, and can change the value by a third or more. The 4f levels of Er, which scatter phonons and hold heat in a real crystal, are left out.", "A separate calculation of its harmonic spectrum, by frozen waves, found no imaginary mode at its own wavevectors."]}, "run_times": {"this_property": ["Drawing of randomly displaced supercells: 4 s on 4 vCPUs (AMD EPYC).", "Our DFT code, r²SCAN single point, 74 runs: from 10 s (90 atoms, 6 k-points) to 42 s (150 atoms, 2×2×2 k-mesh) on 16 vCPUs, summing to 28 min.", "Our DFT code, r²SCAN DFPT permittivity and Born charges with their ground state (30 atoms, 24 k-points): 1.8 min on 16 vCPUs (AMD EPYC).", "phono3py and FourPhonon, phonon Boltzmann transport with three-phonon scattering and randomly sampled four-phonon processes, after a fit of force constants to given forces (30 atoms, 162 three-phonon q-points): 6.9 min on 16 vCPUs (AMD EPYC).", "Together these used 9.7 vCPU-hours."]}}